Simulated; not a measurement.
{"formula": "Sc3Ga2Al", "space_group": "Cmmm", "property": "plasma frequency and Fermi velocity", "method": {"name": "r²SCAN", "program": "The DFT code and BoltzTraP2 26.3.1", "known_error": "In our tests on 28 metals, its plasma frequencies missed the measured ones by 13% in the median and were mostly too high, most of all in the magnets Fe and FeSn, at 1.7 and 2.6 times the measured."}, "notes": ["BoltzTraP2 interpolated the bands from 312 irreducible k-points. The sums over the Fermi surface are at 300 K, without spin–orbit coupling. The plasma frequency is Drude's, unscreened. All electrons are taken to have one mean free path λ, which isn't calculated. Correlations that make electrons heavier are left out."], "values": {"plasma_frequency_eV": 3.53, "rms_fermi_velocity_1e5_m_per_s": 4.78, "resistivity_times_mean_free_path_1e-16_ohm_m2": 20.4, "lowest_plasma_frequency_eV": 3.43, "highest_plasma_frequency_eV": 3.58, "resistivity_times_mean_free_path_along_best_axis_1e-16_ohm_m2": 19.6, "resistivity_times_mean_free_path_along_worst_axis_1e-16_ohm_m2": 21.7}, "structure": {"cell": {"a": 4.736, "b": 14.218, "c": 3.353}, "sites": [["Sc", "2a", 0, 0, 0], ["Sc", "4i", 0, 0.3293, 0], ["Ga", "4j", 0, 0.1626, 0.5], ["Al", "2c", 0.5, 0, 0.5]], "relaxed_in": "r²SCAN", "starting_structure": "a calculated one from the Alexandria database"}, "ground_state": {"method": "r²SCAN", "program": "dft", "energy_above_hull_meV_per_atom": 57, "magnetic_order": "none"}, "notes_on_the_results": {"notes": ["The plasma frequency is 3.58 eV along c, 3.58 along a and 3.43 along b, with a root mean square of 3.53. On their own k-mesh, these sums have 0.39 states per eV and atom at the Fermi level.", "The resistivity times λ is 19.6 × 10⁻¹⁶ Ω m² along a, 19.9 along c and 21.7 along b, with a harmonic mean of 20.4."]}, "run_times": {"this_property": ["r²SCAN single point with band energies (6 atoms, 384 k-points, bands at 126 k-points): 8 s on 4 vCPUs (AMD EPYC).", "r²SCAN single point with band energies, 2 runs (6 atoms, 384 k-points): 6 s (bands at 312 k-points) and 14 s (bands at 320 k-points) on 16 vCPUs.", "BoltzTraP2, band interpolation and Boltzmann transport, 2 runs (6 atoms, 5 bands): 6 s (126 irreducible k-points) and 6 s (312 irreducible k-points) on 4 vCPUs (AMD EPYC).", "Together these used 6.7 vCPU-minutes."]}}